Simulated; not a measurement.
{"formula": "C16H14CuIN2S3", "space_group": "P-1", "property": "spin–orbit splittings at the band edges", "method": {"name": "r²SCAN with spin–orbit coupling", "program": "dft", "known_error": "In our tests on 11 semiconductors with no atom heavier than tellurium, r²SCAN's split-off energies were typically 5% under the measured ones (in Carrier and Wei, arXiv:cond-mat/0403409), while its gaps are usually too narrow, and its spin splittings have had only one test against measurement (Sakano et al., arXiv:1205.3005)."}, "notes": ["The bands, and so the gap, were made self-consistent with spin–orbit coupling, with no atom moved.", "The crystal has an inversion, which with time reversal keeps every level twofold, so no band's spins are split.", "Coordinates of k are in the reciprocal axes of the conventional cell.", "The remaining notes are on the crystal's structure and ground state.", "r²SCAN binds monovalent Cu in halides too weakly against divalent Cu and the metal, by 0.3 to 0.5 eV for each Cu atom in our tests against measurement. So it makes the real CuCl, CuBr and CuI unstable, and halides with less Cu too stable.", "r²SCAN+rVV10 puts Cu's and Ag's filled d levels too high, so such a compound's gap is typically 0.6 to 1.1 eV too narrow, and can close."], "values": {"r²SCAN_gap_without_the_coupling_eV": 1.88, "r²SCAN_gap_with_the_coupling_eV": 1.86, "valence_top_at": "near k = (0.5, 0.33, 0.17)", "conduction_bottom_at": "zone-boundary point k = (0, 0, 0.5)", "valence_spin_splitting_meV": 0, "valence_spin_splitting_coefficient_α_eV_Å": 0, "conduction_spin_splitting_meV": 0, "conduction_spin_splitting_coefficient_α_eV_Å": 0}, "structure": {"cell": {"a": 8.14, "b": 10.329, "c": 11.171, "alpha": 74.34, "beta": 73.54, "gamma": 80.7}, "sites": [["N", "2i", 0.1749, 0.2622, 0.142], ["N", "2i", 0.2238, 0.5531, 0.7588], ["H", "2i", -0.0113, 0.1347, 0.1721], ["H", "2i", 0.0637, 0.3458, 0.6554], ["H", "2i", 0.1681, 0.1654, 0.8462], ["H", "2i", 0.1716, 0.6912, 0.5993], ["H", "2i", 0.178, 0.9241, 0.2019], ["H", "2i", 0.2038, 0.1995, 0.389], ["H", "2i", 0.2233, 0.9912, 0.8933], ["H", "2i", 0.2817, 0.344, 0.6453], ["H", "2i", 0.3033, 0.847, 0.7118], ["H", "2i", 0.3045, 0.4079, 0.9031], ["H", "2i", 0.3835, 0.3682, 0.1121], ["H", "2i", 0.3866, 0.5945, 0.2076], ["H", "2i", 0.4069, 0.8285, 0.8727], ["H", "2i", 0.4726, 0.7042, 0.4749], ["Cu", "2i", 0.005, 0.421, 0.1198], ["C", "2i", 0.123, 0.138, 0.1658], ["C", "2i", 0.1928, 0.3227, 0.5972], ["C", "2i", 0.222, 0.1787, 0.5861], ["C", "2i", 0.2227, 0.1373, 0.4794], ["C", "2i", 0.23, 0.0203, 0.1815], ["C", "2i", 0.2522, 0.0676, 0.6889], ["C", "2i", 0.2575, 0.0816, 0.8172], ["C", "2i", 0.2772, 0.9466, 0.6545], ["C", "2i", 0.2736, 0.6304, 0.6397], ["C", "2i", 0.3424, 0.268, 0.1318], ["C", "2i", 0.348, 0.4727, 0.8084], ["C", "2i", 0.405, 0.0272, 0.1689], ["C", "2i", 0.4277, 0.4421, 0.3755], ["C", "2i", 0.4439, 0.6371, 0.5697], ["C", "2i", 0.46, 0.1555, 0.1432], ["C", "2i", 0.4799, 0.5285, 0.2539], ["S", "2i", 0.2073, 0.4465, 0.4464], ["S", "2i", 0.2621, 0.9664, 0.5014], ["S", "2i", 0.4653, 0.1249, 0.8197], ["I", "2i", 0.1339, 0.6532, 0.0545]], "relaxed_in": "r²SCAN+rVV10", "starting_structure": "a measured one from the Crystallography Open Database"}, "ground_state": {"method": "r²SCAN+rVV10", "program": "dft", "energy_above_hull_meV_per_atom": 220, "magnetic_order": "none"}, "notes_on_the_results": {"notes": ["Without the coupling, the valence edge at the zone-boundary point k = (0.5, 0, 0) has three levels within 190 meV. With it, the second pair of levels there lies 118 meV lower than the first, and the third 240 meV lower. The closest fit to one threefold level has a split-off energy of 132 meV. That doesn't count as a value, since without the coupling another level lies only 202 meV beyond them, and may be among those pairs.", "Without the coupling, the conduction edge isn't a threefold level that lies clear of the other bands, so it gets no split-off energy.", "The remaining notes are on the crystal's structure and ground state.", "Its volume ends 6% smaller than in the measured structure from which it began. The calculation leaves out thermal and zero-point expansion."]}, "run_times": {"this_property": ["r²SCAN single point, 2 runs (74 atoms): 11 s (12 k-points) and 27 s (60 k-points) on 16 vCPUs (AMD EPYC).", "r²SCAN single point with band energies, 2 runs (74 atoms, 12 k-points): 30 s (bands at 84 k-points) and 52 s (bands at 69 k-points) on 16 vCPUs (AMD EPYC).", "r²SCAN+SOC single point with band energies (74 atoms, 12 k-points, with a search for the band edges over many further k-points): 56 s on 16 vCPUs (AMD EPYC).", "Together these used 47 vCPU-minutes."]}}